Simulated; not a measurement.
{"formula": "C5H9Cl2N3", "space_group": "P2_1/c", "property": "electric field gradients and quadrupole couplings", "method": {"name": "r²SCAN+rVV10", "program": "dft", "known_error": "In our tests on 74 crystals, 83 quadrupole couplings of various elements lay typically 10% from the measured ones, and within 25% four times in five, though small ones can be far off."}, "notes": ["The gradients are for atoms at rest. Vzz is the tensor's principal value of largest size. A coupling is the size of eQVzz/h, for the isotope's tabulated quadrupole moment Q (Stone, IAEA, INDC(NDS)-0833, 2021). A site's number counts its element's sites in the structure's order.", "Our tests had no ²H, and no ¹⁴N in a molecule. Where water or a CH₃, NH₃ or NH₄ group turns, a measured coupling is an average, and can be far smaller.", "The remaining notes are on the crystal's structure and ground state.", "In a crystal of molecules, the gap in r²SCAN+rVV10 was typically 35 to 45% narrower than by G₀W₀ in our tests."], "caution": "Some of these results are doubtful; see the notes after them.", "values": {"sites": {"C1": {"Vzz_1e21_V_per_m2": 4.76, "asymmetry": 0.17}, "C2": {"Vzz_1e21_V_per_m2": -2.53, "asymmetry": 0.5}, "C3": {"Vzz_1e21_V_per_m2": 1.88, "asymmetry": 0.79}, "C4": {"Vzz_1e21_V_per_m2": 2.55, "asymmetry": 0.18}, "C5": {"Vzz_1e21_V_per_m2": -3.7, "asymmetry": 0.64}, "H1": {"Vzz_1e21_V_per_m2": 2.74, "asymmetry": 0.02, "isotope": "2H", "quadrupole_coupling_size_MHz": 0.189, "highest_NQR_line_MHz": 0.143}, "H2": {"Vzz_1e21_V_per_m2": 3.07, "asymmetry": 0.24, "isotope": "2H", "quadrupole_coupling_size_MHz": 0.212, "highest_NQR_line_MHz": 0.172}, "H3": {"Vzz_1e21_V_per_m2": 2.29, "asymmetry": 0.22, "isotope": "2H", "quadrupole_coupling_size_MHz": 0.158, "highest_NQR_line_MHz": 0.127}, "H4": {"Vzz_1e21_V_per_m2": 2.87, "asymmetry": 0.1, "isotope": "2H", "quadrupole_coupling_size_MHz": 0.198, "highest_NQR_line_MHz": 0.154}, "H5": {"Vzz_1e21_V_per_m2": 2.9, "asymmetry": 0.07, "isotope": "2H", "quadrupole_coupling_size_MHz": 0.201, "highest_NQR_line_MHz": 0.154}, "H6": {"Vzz_1e21_V_per_m2": 2.1, "asymmetry": 0.08, "isotope": "2H", "quadrupole_coupling_size_MHz": 0.145, "highest_NQR_line_MHz": 0.112}, "H7": {"Vzz_1e21_V_per_m2": 2.59, "asymmetry": 0.08, "isotope": "2H", "quadrupole_coupling_size_MHz": 0.179, "highest_NQR_line_MHz": 0.138}, "H8": {"Vzz_1e21_V_per_m2": 2.78, "asymmetry": 0.08, "isotope": "2H", "quadrupole_coupling_size_MHz": 0.192, "highest_NQR_line_MHz": 0.148}, "H9": {"Vzz_1e21_V_per_m2": 2.01, "asymmetry": 0.09, "isotope": "2H", "quadrupole_coupling_size_MHz": 0.139, "highest_NQR_line_MHz": 0.107}, "N1": {"Vzz_1e21_V_per_m2": 3.63, "asymmetry": 0.82, "isotope": "14N", "quadrupole_coupling_size_MHz": 1.79, "highest_NQR_line_MHz": 1.71}, "N2": {"Vzz_1e21_V_per_m2": -12.9, "asymmetry": 0.65, "isotope": "14N", "quadrupole_coupling_size_MHz": 6.37, "highest_NQR_line_MHz": 5.8}, "N3": {"Vzz_1e21_V_per_m2": 7.6, "asymmetry": 0.11, "isotope": "14N", "quadrupole_coupling_size_MHz": 3.76, "highest_NQR_line_MHz": 2.92}, "Cl1": {"Vzz_1e21_V_per_m2": 3.91, "asymmetry": 0.61, "Vzz_axis": "at 25° to the line to its nearest atom, an H", "isotope": "35Cl", "quadrupole_coupling_size_MHz": 7.72, "highest_NQR_line_MHz": 4.09}, "Cl2": {"Vzz_1e21_V_per_m2": 3.93, "asymmetry": 0.24, "Vzz_axis": "at 19° to the line to its nearest atom, an H", "isotope": "35Cl", "quadrupole_coupling_size_MHz": 7.77, "highest_NQR_line_MHz": 3.92}}}, "structure": {"cell": {"a": 7.164, "b": 8.573, "c": 13.986, "beta": 116.74}, "sites": [["C", "4e", -0.0006, 0.2134, 0.1014], ["C", "4e", 0.0558, 0.0216, 0.6602], ["C", "4e", 0.1206, 0.3229, 0.1757], ["C", "4e", 0.1871, 0.7562, 0.4868], ["C", "4e", 0.246, 0.5904, 0.9978], ["H", "4e", 0.0495, 0.0927, 0.1128], ["H", "4e", 0.1386, 0.7117, 0.2018], ["H", "4e", 0.1755, 0.132, 0.4364], ["H", "4e", 0.2628, 0.2114, 0.7446], ["H", "4e", 0.2832, 0.6706, 0.5448], ["H", "4e", 0.3409, -0.0008, 0.8717], ["H", "4e", 0.3873, 0.5443, 0.0628], ["H", "4e", 0.4141, 0.6792, 0.3463], ["H", "4e", 0.4614, 0.5208, 0.2886], ["N", "4e", 0.1238, 0.0162, 0.4261], ["N", "4e", 0.1563, 0.5982, 0.2271], ["N", "4e", 0.3552, 0.5714, 0.3134], ["Cl", "4e", 0.2742, 0.1483, 0.9629], ["Cl", "4e", 0.3516, 0.5725, 0.7677]], "relaxed_in": "r²SCAN+rVV10", "starting_structure": "a measured one from the Crystallography Open Database"}, "ground_state": {"method": "r²SCAN+rVV10", "program": "dft", "energy_above_hull_meV_per_atom": 229, "magnetic_order": "none"}, "notes_on_the_results": {"notes": ["By Löwdin's projections, Cl1's p orbital along the axis of Vzz holds 1.82 electrons, and the two across it 1.93 each on average; Cl2's p orbital along the axis of Vzz holds 1.84 electrons, and the two across it 1.93 each on average. These counts move charge from anions to cations, so they compare only between sites with like neighbours, and to about 0.03 electron. In our tests an imbalance of under 0.2 electron followed the gradient poorly.", "Where the asymmetry is near 1, Vzz's sign and axis say little.", "The remaining notes are on the crystal's structure and ground state.", "Another structure of this formula, a measured one (COD 2220627) in space group P2_1/c too, made of separate Cl and C₅H₉N₃ groups whose atoms are bonded differently, lies 76 meV per atom below the crystal."]}, "run_times": {"this_property": ["r²SCAN+rVV10 single point with electric field gradients (76 atoms, 75 k-points): 44 s on 16 vCPUs (Intel Xeon).", "r²SCAN+rVV10 single point (76 atoms, 75 k-points): 64 s on 16 vCPUs (Intel Xeon).", "Together these used 29 vCPU-minutes."]}}